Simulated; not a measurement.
{"series": "water at one passivated site (at H176, a dangling bond on Si, backed by two N and one O) in a stack of Si₂N₂O on Si(001), by the passivant", "what_changes": "the passivant", "about": "These values are gathered from the members' own records, and the series may have further members that aren't given here. A pair of members is compared in the methods that have both. The methods disagree on it if two put it in opposite orders, each by more than any stated margin, and it's otherwise too close to tell if one is within that margin. Signs are counted likewise. A percentage is null where the mean size is within the margin. Agreement between methods doesn't show that they're right.", "quantities": [{"quantity": "the barrier from the start, in eV", "methods_and_checks": [{"for": ["F"], "about": "Plane-wave PAW DFT, with waves that fade out about a cutoff of 510 eV and end at 561, the one k-point (¼, ¼, ¼) and 0.01 eV of Gaussian smearing. A learned potential proposed each route, and r²SCAN and HSE06 each relaxed its ends and its elastic band, unless a member's note says otherwise. The other hybrids are single points on HSE06's path, and the other functionals on r²SCAN's. Each member has its own lowest route, so the partner atoms can differ, as well as what the series changes. A route has a start and an end. Each is this route's own local minimum, with the reactants or the products side by side, and their lowest form can lie well under it. A site alone was relaxed once from the clean stack's structure, with no search for lower forms. Against 10 measured activation energies of H₂'s reaction with dangling bonds and of the H's loss, with zero-point terms, HSE06 was 0.35 eV off on average (16% of their size). That missed our marks, but beat predicting no change between like cases. The others' mean misses were: HISS 0.36 eV (17%), r²SCAN 0.39 eV (18%). At the Si and Ge of a channel, its barriers counted from H₂ in the gas were on average 0.33 eV too low (21%), and its energies to free an H atom 0.48 eV too high (18%). Some of the measured barriers count from H₂ dissolved in the oxide, which could move that first error by 0.1 eV (6%) either way. Those are all in Si, SiGe, SiC or SiO₂, and no other material's, passivant's or step's energy was checked."}, {"for": ["H"], "about": "Plane-wave PAW DFT, with waves that fade out about a cutoff of 510 eV and end at 561, the one k-point (¼, ¼, ¼) and 0.01 eV of Gaussian smearing. A learned potential proposed each route, and r²SCAN and HSE06 each relaxed its ends and its elastic band, unless a member's note says otherwise. The other hybrids are single points on HSE06's path, and the other functionals on r²SCAN's. Each member has its own lowest route, so the partner atoms can differ, as well as what the series changes. A route has a start and an end. Each is this route's own local minimum, with the reactants or the products side by side, and their lowest form can lie well under it. Against 10 measured activation energies of H₂'s reaction with dangling bonds and of the H's loss, with zero-point terms, HSE06 was 0.35 eV off on average (16% of their size). That missed our marks, but beat predicting no change between like cases. The others' mean misses were: HISS 0.36 eV (17%), r²SCAN 0.39 eV (18%). At the Si and Ge of a channel, its barriers counted from H₂ in the gas were on average 0.33 eV too low (21%), and its energies to free an H atom 0.48 eV too high (18%). Some of the measured barriers count from H₂ dissolved in the oxide, which could move that first error by 0.1 eV (6%) either way. Those are all in Si, SiGe, SiC or SiO₂, and no other material's, passivant's or step's energy was checked."}], "members": [{"member": "F", "note": "HSE06's end relaxed to another structure than r²SCAN's, with an atom over 0.7 Å away, so their reaction energies and the barriers from there can't be compared.", "HSE06": 1.53, "HISS": 1.63, "r²SCAN": 1.5, "r²SCAN+rVV10": 1.47, "RPBE": 1.53}, {"member": "H", "HSE06": 1.89, "HISS": 2.06, "r²SCAN": 1.78, "r²SCAN+rVV10": 1.75, "RPBE": 1.77}], "agreement": {"margin": 0.05, "all methods": {"on_each_member's_sign": {"agree": 2, "disagree": 0}, "on_each_pair's_order": {"agree": 1, "disagree": 0}}, "HISS against HSE06": {"on_each_member's_sign": {"agree": 2, "disagree": 0}, "on_each_pair's_order": {"agree": 1, "disagree": 0}, "mean_difference": 0.135, "mean_absolute_difference_as_percent_of_the_mean_size": 7.9, "mean_absolute_difference_in_changes_between_members_as_percent_of_their_mean_size": 19.4}, "r²SCAN against HSE06": {"on_each_member's_sign": {"agree": 2, "disagree": 0}, "on_each_pair's_order": {"agree": 1, "disagree": 0}, "mean_difference": -0.07, "mean_absolute_difference_as_percent_of_the_mean_size": 4.1, "mean_absolute_difference_in_changes_between_members_as_percent_of_their_mean_size": 22.2}, "r²SCAN+rVV10 against HSE06": {"on_each_member's_sign": {"agree": 2, "disagree": 0}, "on_each_pair's_order": {"agree": 1, "disagree": 0}, "mean_difference": -0.1, "mean_absolute_difference_as_percent_of_the_mean_size": 5.8, "mean_absolute_difference_in_changes_between_members_as_percent_of_their_mean_size": 22.2}, "RPBE against HSE06": {"on_each_member's_sign": {"agree": 2, "disagree": 0}, "on_each_pair's_order": {"agree": 1, "disagree": 0}, "mean_difference": -0.06, "mean_absolute_difference_as_percent_of_the_mean_size": 3.5, "mean_absolute_difference_in_changes_between_members_as_percent_of_their_mean_size": 33.3}}}, {"quantity": "the reverse barrier, in eV", "methods_and_checks": [{"for": ["F"], "about": "Plane-wave PAW DFT, with waves that fade out about a cutoff of 510 eV and end at 561, the one k-point (¼, ¼, ¼) and 0.01 eV of Gaussian smearing. A learned potential proposed each route, and r²SCAN and HSE06 each relaxed its ends and its elastic band, unless a member's note says otherwise. The other hybrids are single points on HSE06's path, and the other functionals on r²SCAN's. Each member has its own lowest route, so the partner atoms can differ, as well as what the series changes. A route has a start and an end. Each is this route's own local minimum, with the reactants or the products side by side, and their lowest form can lie well under it. A site alone was relaxed once from the clean stack's structure, with no search for lower forms. Against 10 measured activation energies of H₂'s reaction with dangling bonds and of the H's loss, with zero-point terms, HSE06 was 0.35 eV off on average (16% of their size). That missed our marks, but beat predicting no change between like cases. The others' mean misses were: HISS 0.36 eV (17%), r²SCAN 0.39 eV (18%). At the Si and Ge of a channel, its barriers counted from H₂ in the gas were on average 0.33 eV too low (21%), and its energies to free an H atom 0.48 eV too high (18%). Some of the measured barriers count from H₂ dissolved in the oxide, which could move that first error by 0.1 eV (6%) either way. Those are all in Si, SiGe, SiC or SiO₂, and no other material's, passivant's or step's energy was checked."}, {"for": ["H"], "about": "Plane-wave PAW DFT, with waves that fade out about a cutoff of 510 eV and end at 561, the one k-point (¼, ¼, ¼) and 0.01 eV of Gaussian smearing. A learned potential proposed each route, and r²SCAN and HSE06 each relaxed its ends and its elastic band, unless a member's note says otherwise. The other hybrids are single points on HSE06's path, and the other functionals on r²SCAN's. Each member has its own lowest route, so the partner atoms can differ, as well as what the series changes. A route has a start and an end. Each is this route's own local minimum, with the reactants or the products side by side, and their lowest form can lie well under it. Against 10 measured activation energies of H₂'s reaction with dangling bonds and of the H's loss, with zero-point terms, HSE06 was 0.35 eV off on average (16% of their size). That missed our marks, but beat predicting no change between like cases. The others' mean misses were: HISS 0.36 eV (17%), r²SCAN 0.39 eV (18%). At the Si and Ge of a channel, its barriers counted from H₂ in the gas were on average 0.33 eV too low (21%), and its energies to free an H atom 0.48 eV too high (18%). Some of the measured barriers count from H₂ dissolved in the oxide, which could move that first error by 0.1 eV (6%) either way. Those are all in Si, SiGe, SiC or SiO₂, and no other material's, passivant's or step's energy was checked."}], "members": [{"member": "F", "note": "The two functionals' paths differ, so only the values on HSE06's are given here. HSE06's end relaxed to another structure than r²SCAN's, with an atom over 0.7 Å away, so their reaction energies and the barriers from there can't be compared.", "HSE06": 1.34, "HISS": 1.41}, {"member": "H", "HSE06": 2.33, "HISS": 2.55, "r²SCAN": 2.31, "r²SCAN+rVV10": 2.29, "RPBE": 2.15}], "agreement": {"margin": 0.05, "all methods": {"on_each_member's_sign": {"agree": 2, "disagree": 0}, "on_each_pair's_order": {"agree": 1, "disagree": 0}}, "HISS against HSE06": {"on_each_member's_sign": {"agree": 2, "disagree": 0}, "on_each_pair's_order": {"agree": 1, "disagree": 0}, "mean_difference": 0.145, "mean_absolute_difference_as_percent_of_the_mean_size": 7.9, "mean_absolute_difference_in_changes_between_members_as_percent_of_their_mean_size": 15.2}}}, {"quantity": "the reaction energy, in eV", "methods_and_checks": [{"for": ["F"], "about": "Plane-wave PAW DFT, with waves that fade out about a cutoff of 510 eV and end at 561, the one k-point (¼, ¼, ¼) and 0.01 eV of Gaussian smearing. A learned potential proposed each route, and r²SCAN and HSE06 each relaxed its ends and its elastic band, unless a member's note says otherwise. The other hybrids are single points on HSE06's path, and the other functionals on r²SCAN's. Each member has its own lowest route, so the partner atoms can differ, as well as what the series changes. A route has a start and an end. Each is this route's own local minimum, with the reactants or the products side by side, and their lowest form can lie well under it. A site alone was relaxed once from the clean stack's structure, with no search for lower forms. Against 10 measured activation energies of H₂'s reaction with dangling bonds and of the H's loss, with zero-point terms, HSE06 was 0.35 eV off on average (16% of their size). That missed our marks, but beat predicting no change between like cases. The others' mean misses were: HISS 0.36 eV (17%), r²SCAN 0.39 eV (18%). At the Si and Ge of a channel, its barriers counted from H₂ in the gas were on average 0.33 eV too low (21%), and its energies to free an H atom 0.48 eV too high (18%). Some of the measured barriers count from H₂ dissolved in the oxide, which could move that first error by 0.1 eV (6%) either way. Those are all in Si, SiGe, SiC or SiO₂, and no other material's, passivant's or step's energy was checked."}, {"for": ["H"], "about": "Plane-wave PAW DFT, with waves that fade out about a cutoff of 510 eV and end at 561, the one k-point (¼, ¼, ¼) and 0.01 eV of Gaussian smearing. A learned potential proposed each route, and r²SCAN and HSE06 each relaxed its ends and its elastic band, unless a member's note says otherwise. The other hybrids are single points on HSE06's path, and the other functionals on r²SCAN's. Each member has its own lowest route, so the partner atoms can differ, as well as what the series changes. A route has a start and an end. Each is this route's own local minimum, with the reactants or the products side by side, and their lowest form can lie well under it. Against 10 measured activation energies of H₂'s reaction with dangling bonds and of the H's loss, with zero-point terms, HSE06 was 0.35 eV off on average (16% of their size). That missed our marks, but beat predicting no change between like cases. The others' mean misses were: HISS 0.36 eV (17%), r²SCAN 0.39 eV (18%). At the Si and Ge of a channel, its barriers counted from H₂ in the gas were on average 0.33 eV too low (21%), and its energies to free an H atom 0.48 eV too high (18%). Some of the measured barriers count from H₂ dissolved in the oxide, which could move that first error by 0.1 eV (6%) either way. Those are all in Si, SiGe, SiC or SiO₂, and no other material's, passivant's or step's energy was checked."}], "members": [{"member": "F", "note": "The two functionals' paths differ, so only the values on HSE06's are given here. HSE06's end relaxed to another structure than r²SCAN's, with an atom over 0.7 Å away, so their reaction energies and the barriers from there can't be compared.", "HSE06": 0.19, "HISS": 0.22}, {"member": "H", "HSE06": -0.44, "HISS": -0.49, "r²SCAN": -0.53, "r²SCAN+rVV10": -0.54, "RPBE": -0.38}], "agreement": {"margin": 0.05, "all methods": {"on_each_member's_sign": {"agree": 2, "disagree": 0}, "on_each_pair's_order": {"agree": 1, "disagree": 0}}, "HISS against HSE06": {"on_each_member's_sign": {"agree": 2, "disagree": 0}, "on_each_pair's_order": {"agree": 1, "disagree": 0}, "mean_difference": -0.01, "mean_absolute_difference_as_percent_of_the_mean_size": 12.7, "mean_absolute_difference_in_changes_between_members_as_percent_of_their_mean_size": 12.7}}}, {"quantity": "the top's height over the separated reactants, with the site neutral, any molecule in the gas and any carrier at the band edge of Si, in eV", "methods_and_checks": [{"for": ["F"], "about": "Plane-wave PAW DFT, with waves that fade out about a cutoff of 510 eV and end at 561, the one k-point (¼, ¼, ¼) and 0.01 eV of Gaussian smearing. A learned potential proposed each route, and r²SCAN and HSE06 each relaxed its ends and its elastic band, unless a member's note says otherwise. The other hybrids are single points on HSE06's path, and the other functionals on r²SCAN's. Each member has its own lowest route, so the partner atoms can differ, as well as what the series changes. A route has a start and an end. Each is this route's own local minimum, with the reactants or the products side by side, and their lowest form can lie well under it. A site alone was relaxed once from the clean stack's structure, with no search for lower forms. Against 10 measured activation energies of H₂'s reaction with dangling bonds and of the H's loss, with zero-point terms, HSE06 was 0.35 eV off on average (16% of their size). That missed our marks, but beat predicting no change between like cases. The others' mean misses were: HISS 0.36 eV (17%), r²SCAN 0.39 eV (18%). At the Si and Ge of a channel, its barriers counted from H₂ in the gas were on average 0.33 eV too low (21%), and its energies to free an H atom 0.48 eV too high (18%). Some of the measured barriers count from H₂ dissolved in the oxide, which could move that first error by 0.1 eV (6%) either way. Those are all in Si, SiGe, SiC or SiO₂, and no other material's, passivant's or step's energy was checked."}, {"for": ["H"], "about": "Plane-wave PAW DFT, with waves that fade out about a cutoff of 510 eV and end at 561, the one k-point (¼, ¼, ¼) and 0.01 eV of Gaussian smearing. A learned potential proposed each route, and r²SCAN and HSE06 each relaxed its ends and its elastic band, unless a member's note says otherwise. The other hybrids are single points on HSE06's path, and the other functionals on r²SCAN's. Each member has its own lowest route, so the partner atoms can differ, as well as what the series changes. A route has a start and an end. Each is this route's own local minimum, with the reactants or the products side by side, and their lowest form can lie well under it. Against 10 measured activation energies of H₂'s reaction with dangling bonds and of the H's loss, with zero-point terms, HSE06 was 0.35 eV off on average (16% of their size). That missed our marks, but beat predicting no change between like cases. The others' mean misses were: HISS 0.36 eV (17%), r²SCAN 0.39 eV (18%). At the Si and Ge of a channel, its barriers counted from H₂ in the gas were on average 0.33 eV too low (21%), and its energies to free an H atom 0.48 eV too high (18%). Some of the measured barriers count from H₂ dissolved in the oxide, which could move that first error by 0.1 eV (6%) either way. Those are all in Si, SiGe, SiC or SiO₂, and no other material's, passivant's or step's energy was checked."}], "members": [{"member": "F", "note": "HSE06's end relaxed to another structure than r²SCAN's, with an atom over 0.7 Å away, so their reaction energies and the barriers from there can't be compared.", "HSE06": 2.07, "HISS": 2.1, "r²SCAN": 1.79, "r²SCAN+rVV10": 1.52, "RPBE": 2.62}, {"member": "H", "HSE06": 2.43, "HISS": 2.52, "r²SCAN": 2.09, "r²SCAN+rVV10": 1.82, "RPBE": 2.85}], "agreement": {"margin": 0.05, "all methods": {"on_each_member's_sign": {"agree": 2, "disagree": 0}, "on_each_pair's_order": {"agree": 1, "disagree": 0}}, "HISS against HSE06": {"on_each_member's_sign": {"agree": 2, "disagree": 0}, "on_each_pair's_order": {"agree": 1, "disagree": 0}, "mean_difference": 0.06, "mean_absolute_difference_as_percent_of_the_mean_size": 2.7, "mean_absolute_difference_in_changes_between_members_as_percent_of_their_mean_size": 16.7}, "r²SCAN against HSE06": {"on_each_member's_sign": {"agree": 2, "disagree": 0}, "on_each_pair's_order": {"agree": 1, "disagree": 0}, "mean_difference": -0.31, "mean_absolute_difference_as_percent_of_the_mean_size": 13.8, "mean_absolute_difference_in_changes_between_members_as_percent_of_their_mean_size": 16.7}, "r²SCAN+rVV10 against HSE06": {"on_each_member's_sign": {"agree": 2, "disagree": 0}, "on_each_pair's_order": {"agree": 1, "disagree": 0}, "mean_difference": -0.58, "mean_absolute_difference_as_percent_of_the_mean_size": 25.8, "mean_absolute_difference_in_changes_between_members_as_percent_of_their_mean_size": 16.7}, "RPBE against HSE06": {"on_each_member's_sign": {"agree": 2, "disagree": 0}, "on_each_pair's_order": {"agree": 1, "disagree": 0}, "mean_difference": 0.485, "mean_absolute_difference_as_percent_of_the_mean_size": 21.6, "mean_absolute_difference_in_changes_between_members_as_percent_of_their_mean_size": 36.1}}}]}